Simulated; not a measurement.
{"formula": "RbLuAs2S7", "space_group": "C2", "property": "orbital make-up of the electronic states", "method": {"name": "r²SCAN+rVV10, with Löwdin's projections of the states", "program": "our DFT code", "known_error": "In our tests on 61 crystals, our DFT code and VASP agreed within 0.05 eV on a centre and 1 point on a share nine times in ten, but another choice of orbitals often changes a share by 10 to 60% of itself, and typically moves a centre by 0.1 eV, or by 0.3 for an early metal's d and 0.7 for a metal's p."}, "notes": ["Our DFT code projects the states on free atoms' orbitals, made orthogonal by Löwdin's method, and our own script averages over energy, so counts and shares are approximate.", "A shell's centre is the mean energy of the middle 80% of its filled states, over all its element's atoms, and its marks are the means around their 10% and 90% points. Its count includes its share of the bonds, so a formally empty shell has one too.", "Energies are from the valence-band top, and states are counted down to −12 eV, or −17 for Rb 4p, Lu 5d, As 4s, As 4p and S 3p. A shell may have gaps between its marks, so its centre is a mean and needn't be a level. Weight in a distant band can pull a mark far out, and the centre too.", "The shares of the highest filled and the lowest empty state are means over any states that are degenerate with them. Those within 0.3 eV can differ, since a flatter band nearby can outweigh that state.", "The rest of the states lies in shells that aren't named, such as most elements' outer s, or in no orbital, as between the atoms. Most metals' empty p shells aren't projected on, so their neighbours' counts and shares take in part of that weight.", "The d shell of Lu is wide enough to take in part of the neighbours' states, so its weight in the filled states can be too high.", "r²SCAN puts Lu's filled 4f levels too high, so their centre is too shallow.", "These states are calculated without spin–orbit coupling, which would split Lu 4f and Rb 4p.", "The remaining notes are on the crystal's structure and ground state.", "The gap in r²SCAN+rVV10 is typically 20 to 30% too narrow, by our tests."], "values": {"filled_shells": {"Rb 4p": {"electrons_per_atom": 6.0, "centre_eV": -9.95, "lower_mark_eV": -10.0, "upper_mark_eV": -9.9}, "Lu 5d": {"electrons_per_atom": 1.8, "centre_eV": null, "lower_mark_eV": null, "upper_mark_eV": -0.7}, "Lu 4f": {"electrons_per_atom": 14.0, "centre_eV": -3.5, "lower_mark_eV": -3.6, "upper_mark_eV": -3.4}, "As 4s": {"electrons_per_atom": 1.4, "centre_eV": -12.77, "lower_mark_eV": -15.6, "upper_mark_eV": -7.8}, "As 4p": {"electrons_per_atom": 2.7, "centre_eV": null, "lower_mark_eV": null, "upper_mark_eV": -3.4}, "S 3p": {"electrons_per_atom": 4.6, "centre_eV": -1.86, "lower_mark_eV": -5.2, "upper_mark_eV": -0.4}}, "shares_within_0.3_eV_of_the_valence_band_top_percent": {"S 3p": 95, "Lu 5d": 2, "As 4p": 1, "the rest": 2}, "shares_within_0.3_eV_of_the_conduction_band_bottom_percent": {"S 3p": 51, "As 4s": 26, "Lu 5d": 13, "As 4p": 2, "the rest": 8}, "shares_of_the_highest_filled_state_percent": {"S 3p": 98, "the rest": 2}, "shares_of_the_lowest_empty_state_percent": {"S 3p": 45, "As 4s": 26, "Lu 5d": 16, "As 4p": 1, "the rest": 11}}, "structure": {"cell": {"a": 9.104, "b": 10.212, "c": 6.482, "beta": 98.76}, "sites": [["Rb", "2a", 0, 0, 0], ["Lu", "2b", 0, 0.6158, 0.5], ["As", "4c", 0.1964, 0.265, 0.5918], ["S", "2b", 0, 0.1283, 0.5], ["S", "4c", 0.1334, 0.4316, 0.7584], ["S", "4c", 0.162, 0.6425, 0.1934], ["S", "4c", 0.2012, 0.7907, 0.6816]], "relaxed_in": "r²SCAN+rVV10", "starting_structure": "a calculated one from the Open Quantum Materials Database"}, "ground_state": {"method": "r²SCAN+rVV10", "program": "our DFT code", "energy_above_hull_meV_per_atom": 53, "magnetic_order": "none"}, "notes_on_the_results": {"notes": ["Part of Lu 5d lies far down, among the s bands, which pull its lower mark down to −12.4 eV, and can pull its centre too, which comes out at −3.60 eV, so neither is given as a value.", "Part of As 4p lies far down, among the s bands, which pull its lower mark down to −12.4 eV, and can pull its centre too, which comes out at −6.61 eV, so neither is given as a value.", "The highest energy at which Rb 4p holds most of the states is −9.88 eV, and the next band begins 0.95 eV above that."]}, "run_times": {"this_property": ["Our DFT code, r²SCAN+rVV10 single point with density of states (11 atoms, 4×4×4 k-mesh, 576-point k-mesh for the density of states): 28 s on 16 vCPUs (AMD EPYC)."]}}